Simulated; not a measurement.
{"formula": "Ti3V3Pd2", "space_group": "Pmm2", "property": "magnetic moments under pressure", "method": {"name": "r²SCAN, from cells of slightly less and more volume with the shape and atoms relaxed, at 0 K", "program": "dft", "known_error": "In our tests of r²SCAN on three strongly magnetic metals, the net moment's fall with pressure was within 12% of the measured one in two of them, but three times too small in YFe₂, and in 29 crystals whose d ln m/d ln V was 1 or more, another meta-GGA found no magnetic order in half, and typically differed by a factor of two in the rest."}, "notes": ["The remaining notes are on the crystal's structure and ground state.", "r²SCAN can give a metal moments that are too large, or that the real one lacks, and can choose the wrong order."], "values": {"log_moment_slope_with_log_volume": 5.72, "hydrostatic_bulk_modulus_GPa": 152}, "structure": {"cell": {"a": 4.9, "b": 4.929, "c": 4.93}, "sites": [["Ti", "1a", 0, 0, 0], ["Ti", "2h", 0.5, 0.2522, 0.2616], ["V", "1a", 0, 0, 0.5086], ["V", "2f", 0.2483, 0.5, 0.7545], ["Pd", "1b", 0, 0.5, 0.2551], ["Pd", "1c", 0.5, 0, 0.7605]], "relaxed_in": "r²SCAN", "starting_structure": "a calculated one from the Open Quantum Materials Database"}, "ground_state": {"method": "r²SCAN", "program": "dft", "energy_above_hull_meV_per_atom": 65, "magnetic_order": "antiferromagnetic"}, "notes_on_the_results": {"notes": ["With 2% less and more volume (steps of 0.02 in ln V), and the shape and atoms relaxed, in the same magnetic order, the pressure changes by +3.20 and −2.89 GPa, which is a bulk modulus of 152 GPa. Each 1% of volume changes a by 0.35%, b by 0.33% and c by 0.31%.", "The integral of the spin density's size, which is 0.51 μB per atom, changes by −11.83% when squeezed and by +11.05% when stretched, so d ln m/d ln V is 5.72."]}, "run_times": {"this_property": ["r²SCAN relaxation in a fixed cell, 6 runs (16 atoms, 350 k-points, spin-polarised): from 62 s to 4.8 min (both of those: 3 steps) on 16 vCPUs, summing to 16 min."]}}